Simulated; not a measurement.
{"formula": "AgCd", "space_group": "Pm-3m", "property": "plasma frequency and Fermi velocity", "method": {"name": "r²SCAN", "program": "The DFT code and BoltzTraP2 26.3.1", "known_error": "In our tests on 28 metals, its plasma frequencies missed the measured ones by 13% in the median and were mostly too high, most of all in the magnets Fe and FeSn, at 1.7 and 2.6 times the measured."}, "notes": ["BoltzTraP2 interpolated the bands from 204 irreducible k-points. The sums over the Fermi surface are at 300 K, without spin–orbit coupling. The plasma frequency is Drude's, unscreened. All electrons are taken to have one mean free path λ, which isn't calculated. Correlations that make electrons heavier are left out."], "structure": {"cell": {"a": 3.345}, "sites": [["Ag", "1a", 0, 0, 0], ["Cd", "1b", 0.5, 0.5, 0.5]], "relaxed_in": "r²SCAN", "starting_structure": "a measured one from the Crystallography Open Database"}, "values": {"plasma_frequency_eV": 9.29, "rms_fermi_velocity_1e5_m_per_s": 15.8, "resistivity_times_mean_free_path_1e-16_ohm_m2": 9.08}, "ground_state": {"method": "r²SCAN", "program": "dft", "energy_above_hull_meV_per_atom": 0, "magnetic_order": "none"}, "notes_on_the_results": {"notes": ["On their own k-mesh, these sums have 0.25 states per eV and atom at the Fermi level."]}, "run_times": {"this_property": ["r²SCAN single point with band energies, 3 runs (2 atoms, 1,372 k-points): from 4 s (bands at 85 k-points) to 8 s (bands at 320 k-points) on 4 vCPUs (AMD EPYC), summing to 18 s.", "BoltzTraP2, band interpolation and Boltzmann transport, 2 runs (2 atoms, 2 bands): 5 s (85 irreducible k-points) and 5 s (204 irreducible k-points) on 4 vCPUs (AMD EPYC).", "Together these used 1.9 vCPU-minutes."]}}